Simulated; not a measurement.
{"formula": "C8H6Br2O2", "space_group": "P2_1/c", "property": "effective masses", "method": {"name": "r²SCAN+rVV10 without spin–orbit coupling or phonons, as the bare bands' conductivity masses, averaged over each edge's carriers at 300 K", "program": "The DFT code and BoltzTraP2 26.3.1"}, "notes": ["A carrier's mass is the harmonic mean over directions.", "The distance to the next band is the least at one k-point, among the states within 0.1 eV of the edge.", "Coordinates of k are in the reciprocal axes of the conventional cell.", "The remaining notes are on the crystal's structure and ground state.", "In a crystal of molecules, the gap in r²SCAN+rVV10 was typically 35 to 45% narrower than by G₀W₀ in our tests."], "caution": "Some of these results are doubtful; see the notes after them.", "values": {"electron_mass_mₑ": 1.9, "electron_masses_by_direction_mₑ": {"along b": 1.5, "at 13° from a": 1.5, "at 13° from the normal to the ab plane": 4.5}, "electron_density_of_states_mass_mₑ": 2.1, "effective_density_of_conduction_states_at_300_K_per_cm3": 7.4e+19, "conduction_bottom_at": "Γ", "distance_to_the_next_conduction_band_eV": 0.0, "hole_mass_mₑ": 5.5, "hole_masses_by_direction_mₑ": {"at 8° from the normal to the ab plane": 2.5, "at 8° from a": 9.3, "along b": 26}, "hole_density_of_states_mass_mₑ": 7.4, "effective_density_of_valence_states_at_300_K_per_cm3": 5.1e+20, "valence_top_at": "near k = (0.46, 0, −0.29)", "distance_to_the_next_valence_band_eV": 0.0}, "structure": {"cell": {"a": 4.836, "b": 25.358, "c": 8.155, "beta": 121.15}, "sites": [["C", "4e", 0.0233, 0.0799, 0.4422], ["C", "4e", 0.0447, 0.6553, 0.2538], ["C", "4e", 0.0759, 0.6318, 0.1108], ["C", "4e", 0.0811, 0.1281, 0.151], ["C", "4e", 0.0987, 0.1555, 0.9945], ["C", "4e", 0.1475, 0.052, 0.3486], ["C", "4e", 0.1761, 0.075, 0.2018], ["C", "4e", 0.309, 0.0422, 0.1083], ["H", "4e", 0.006, 0.0618, 0.5569], ["H", "4e", 0.1183, 0.6959, 0.2923], ["H", "4e", 0.1751, 0.6542, 0.0399], ["H", "4e", 0.2261, 0.0117, 0.3886], ["H", "4e", 0.2688, 0.1386, 0.9613], ["H", "4e", 0.4968, 0.5249, 0.6164], ["O", "4e", 0.3324, 0.0573, 0.9721], ["O", "4e", 0.3999, 0.5052, 0.6828], ["Br", "4e", 0.2159, 0.2298, 0.0487], ["Br", "4e", 0.3254, 0.6473, 0.744]], "relaxed_in": "r²SCAN+rVV10", "starting_structure": "a measured one from the Crystallography Open Database"}, "ground_state": {"method": "r²SCAN+rVV10", "program": "dft", "energy_above_hull_meV_per_atom": 226, "magnetic_order": "none"}, "notes_on_the_results": {"notes": ["HSE06 puts the valence top at zone-boundary point k = (0.5, 0, 0), so the holes' masses may differ from these.", "The remaining notes are on the crystal's structure and ground state.", "Its volume ends 6% smaller than in the measured structure from which it began. The calculation leaves out thermal and zero-point expansion."], "on_the_method": {"known_error": "We have no test on crystals of molecules or on bands as narrow as its holes', whose masses depend strongly on the functional, and whose real carriers often hop as small polarons."}}, "run_times": {"this_property": ["r²SCAN+rVV10 single point with band energies, 7 runs (72 atoms, 15 k-points): from 10 s (bands at 1 k-point) to 2.1 min (bands at 320 k-points) on 16 vCPUs (Intel Xeon), summing to 9.2 min.", "BoltzTraP2, band interpolation and Boltzmann transport (72 atoms, 14 bands, 581 irreducible k-points): 14 s on 4 vCPUs (AMD EPYC).", "Together these used 2.5 vCPU-hours."]}}